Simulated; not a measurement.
{"formula": "Rb2KLaCl6", "space_group": "P2_1/c", "property": "band gap", "method": {"name": "HSE06, without phonons or spin–orbit coupling, but for the values that name the coupling", "program": "dft"}, "notes": ["Coordinates of k are in the reciprocal axes of the conventional cell."], "values": {"band_gap_eV": 6.88, "gap_type": "direct", "valence_top_at": "zone-boundary point k = (0.5, 0, 0)", "conduction_bottom_at": "zone-boundary point k = (0.5, 0, 0)", "least_direct_gap_eV": 6.88, "band_gap_with_spin_orbit_eV": 6.8}, "structure": {"cell": {"a": 7.554, "b": 8.161, "c": 13.017, "beta": 123.31}, "sites": [["Rb", "4e", 0.2147, 0.0786, 0.7457], ["K", "2a", 0, 0, 0], ["La", "2d", 0.5, 0, 0.5], ["Cl", "4e", 0.1465, 0.1813, 0.4466], ["Cl", "4e", 0.2587, 0.7133, 0.4332], ["Cl", "4e", 0.3834, 0.0483, 0.2594]], "relaxed_in": "r²SCAN+rVV10", "starting_structure": "a calculated one from the Alexandria database"}, "ground_state": {"method": "r²SCAN+rVV10", "program": "dft", "energy_above_hull_meV_per_atom": 45, "band_gap_eV": 5.43, "magnetic_order": "none"}, "notes_on_the_results": {"notes": ["The conduction bands are as low at Γ, to within 0.01 eV.", "The gap with spin–orbit coupling is HSE06's, less the 0.08 eV that the coupling takes from the gap in r²SCAN on this structure."], "on_the_method": {"known_error": "In our tests on 19 halides to which it gave over 6 eV, HSE06 was 2 eV narrower than the measured gap on average."}}, "run_times": {"this_property": ["HSE06 single point with band energies (20 atoms, 8 k-points, bands at 5 k-points): 32 s on 16 vCPUs (Intel Xeon).", "r²SCAN single point (20 atoms, 18 k-points): 7 s on 4 vCPUs (AMD EPYC).", "r²SCAN single point (20 atoms, 60 k-points): 12 s on 16 vCPUs (Intel Xeon).", "r²SCAN single point with band energies, 2 runs (20 atoms, 18 k-points): 18 s (bands at 42 k-points) and 22 s (bands at 70 k-points) on 16 vCPUs (Intel Xeon).", "r²SCAN+SOC single point with band energies (20 atoms, 18 k-points, with a search for the band edges over many further k-points): 31 s on 16 vCPUs (Intel Xeon).", "Together these used 31 vCPU-minutes.", "Of these, the runs added for a study of the band edges with spin–orbit coupling (methods run: r²SCAN, r²SCAN+SOC) used 23 vCPU-minutes.", "A calculation may also rest on runs that weren't added for it."]}}